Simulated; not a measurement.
{"formula": "MgCuAs", "space_group": "P4/nmm", "property": "point defect", "of": {"defect": "interstitial Mg"}, "method": {"name": "HSE06 supercell at one k-point, with the atoms held where r²SCAN left them after a search in PBEsol, and corrected for its size", "program": "VASP 6.6.1, with our DFT code for the band gap and the permittivities, and pydefect 0.10.1 for the correction"}, "notes": ["Only its likeliest places were calculated, so a lower one may have been missed. Only the nearest neighbours are listed, so longer bonds may be left out.", "A shallow level's depth isn't the hybrid's own, since the model takes its mass and permittivity from the study in r²SCAN.", "The remaining notes are on the crystal's structure and ground state.", "A real form can lie above another if it is made at high pressure or temperature. DFT can also misrank two forms, as r²SCAN puts rutile above anatase, and hcp Co above bcc."], "caution": "Some of these results are doubtful; see the notes after them.", "values": {"host_band_gap_eV": 0.23, "stable_charges": [2, 1, 0], "further_charges_may_be_stable": true, "transition_levels": [{"charges": "+2/+1", "above_valence_band_eV": 0.18, "below_conduction_band_eV": 0.05, "kind": "shallow donor"}, {"charges": "+1/0", "above_valence_band_eV": 0.22, "below_conduction_band_eV": 0.01, "kind": "shallow donor"}]}, "structure": {"origin_choice": 2, "cell": {"a": 3.961, "c": 6.266}, "sites": [["Mg", "2c", 0.25, 0.25, 0.3209], ["Cu", "2a", 0.75, 0.25, 0], ["As", "2c", 0.25, 0.25, 0.7466]], "relaxed_in": "r²SCAN", "starting_structure": "a calculated one from the Materials Project"}, "ground_state": {"method": "r²SCAN", "program": "our DFT code", "energy_above_hull_meV_per_atom": 22, "magnetic_order": "none"}, "notes_on_the_results": {"notes": ["Charges from +2 to 0 were calculated, in a supercell of 48 atoms whose images lie 10.1 Å apart. There, at one mean-value k-point, away from Γ, VASP relaxed six defect structures with PBEsol, and then, with r²SCAN, the best at each charge that the defect held. A relaxation stops, often at its first step in the second functional, once it is predicted to gain under 4 meV more in the first or 8 meV in the second, and that gain is counted. One that runs out of steps may have up to 50 meV left. The size correction (after Kumagai and Oba) uses a static permittivity of 22 to 26 by axis, from our DFT code's perturbation theory with r²SCAN. That functional gives this crystal a direct gap of only 0.12 eV, so the permittivity is a rough one, from a coarse k-mesh that avoids the points of high symmetry.", "VASP then ran HSE06 on two of the defect's structures and on the perfect cell, with the atoms held. Those are the states that were stable in r²SCAN or might become so, and the hybrid hasn't tested any other charge. The valence-band top is the perfect cell's highest level, moved by r²SCAN's step from its k-point to the true top, and the gap of 0.2 eV is HSE06's by our DFT code.", "As the Fermi level rises through the gap, the defect's charge goes from +2 to +1, then 0. (+2/+1) is shallow: no deeper state of its electron was found, and a hydrogen-like model with a calculated band mass of 0.5 free-electron masses binds it by roughly 0.046 eV. (+1/0) is shallow: no deeper state of its electron was found, and a hydrogen-like model with a calculated band mass of 0.5 free-electron masses binds it by roughly 0.011 eV. No negative state was found to be stable in the gap.", "Counting from the valence-band top, the study from r²SCAN's energies, in the same gap, has (+2/+1) shallow, about 0.046 eV from the conduction-band bottom by a hydrogen-like model; (+1/0) shallow, about 0.011 eV from the conduction-band bottom by a hydrogen-like model.", "At a charge of +2, it has 4 As at 2.53 Å, 4 Mg at 2.69 Å and 2 Cu at 2.96 Å.", "In HSE06 some of the charge is in a band at a charge of +1, so that state is left out.", "No run was made at a negative charge, since the search stops where PBEsol shows no level of the defect's own for more electrons, so such a state isn't ruled out.", "These further numbers aren't settled. A state at a charge of +1 isn't counted, since some of the charge is in a band. If it is counted, then by HSE06's own states, at +2 and +1, (+2/+1) lies 0.04 eV below the conduction-band bottom. The energy of so spread an electron depends on the cell. At its one k-point, the perfect crystal's lowest empty level lies 0.47 eV above the conduction-band bottom, and the electron gains up to 0.17 eV by exchange with itself.", "The remaining notes are on the crystal's structure and ground state.", "Another structure of this formula, in space group Pnma, lies 7 meV per atom below the crystal.", "In r²SCAN, a gap as narrow as this crystal's is often half the real one, or less."], "on_the_method": {"known_error": "This sort of defect wasn't checked systematically, but donors' levels deeper than 0.1 eV were 0.3 eV from measured ones on average, and anion vacancies' 0.5 eV."}}, "run_times": {"this_property": ["Our DFT code, r²SCAN single point (6 atoms, 96 k-points): 6 s on 4 vCPUs (AMD EPYC).", "Our DFT code, HSE06 single point with band energies, 2 runs (6 atoms, 245 k-points, bands at 5 k-points): 74 s to 1.7 min each on 16 vCPUs (AMD EPYC).", "Our DFT code, r²SCAN single point with band energies (6 atoms, 216 k-points, bands at 4 k-points): 7 s on 4 vCPUs (AMD EPYC).", "Our DFT code, r²SCAN DFPT permittivity and Born charges with their ground state (6 atoms, 108 k-points): 3.4 min on 4 vCPUs (AMD EPYC).", "Our DFT code, r²SCAN DFPT Γ-point phonons with their ground state (6 atoms, 108 k-points): 4.2 min on 4 vCPUs (AMD EPYC).", "pydefect, finite-size charge corrections, 7 runs: 2 to 3 s each on 4 vCPUs (AMD EPYC), summing to 16 s.", "Its runs, timed or not, include those on the perfect crystal, and the semilocal search for the defect's structures."]}}